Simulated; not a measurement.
{"formula": "C13H11ClO3", "space_group": "P2_1", "property": "orbital make-up of the electronic states", "method": {"name": "r²SCAN+rVV10, with Löwdin's projections of the states", "program": "our DFT code", "known_error": "In our tests on 61 crystals, our DFT code and VASP agreed within 0.05 eV on a centre and 1 point on a share nine times in ten, but another choice of orbitals often changes a share by 10 to 60% of itself, and typically moves a centre by 0.1 eV, or by 0.3 for an early metal's d and 0.7 for a metal's p."}, "notes": ["Our DFT code projects the states on free atoms' orbitals, made orthogonal by Löwdin's method, and our own script averages over energy, so counts and shares are approximate.", "A shell's centre is the mean energy of the middle 80% of its filled states, over all its element's atoms, and its marks are the means around their 10% and 90% points. Its count includes its share of the bonds, so a formally empty shell has one too.", "Energies are from the valence-band top, and states are counted down to −12 eV. A shell may have gaps between its marks, so its centre is a mean and needn't be a level. Weight in a distant band can pull a mark far out, and the centre too.", "The shares of the highest filled and the lowest empty state are means over any states that are degenerate with them. Those within 0.3 eV can differ, since a flatter band nearby can outweigh that state.", "The rest of the states lies in shells that aren't named, such as most elements' outer s, or in no orbital, as between the atoms.", "The remaining notes are on the crystal's structure and ground state.", "In a crystal of molecules, the gap in r²SCAN+rVV10 was typically 35 to 45% narrower than by G₀W₀ in our tests."], "caution": "Some of these results are doubtful; see the notes after them.", "structure": {"cell": {"a": 5.863, "b": 5.088, "c": 18.035, "beta": 94.36}, "sites": [["C", "2a", 0.0014, 0, 0.3207], ["C", "2a", 0.0147, 0.6554, 0.1294], ["C", "2a", 0.0588, 0.3449, 0.2323], ["C", "2a", 0.0878, 0.8566, 0.0852], ["C", "2a", 0.0909, 0.878, 0.3944], ["C", "2a", 0.1463, 0.2095, 0.2928], ["C", "2a", 0.1541, 0.5531, 0.1897], ["C", "2a", 0.2732, 0.1992, 0.4657], ["C", "2a", 0.3066, 0.9577, 0.1009], ["C", "2a", 0.3744, 0.6608, 0.2033], ["C", "2a", 0.3808, 0.2468, 0.3318], ["C", "2a", 0.4164, 0.098, 0.4048], ["C", "2a", 0.45, 0.8611, 0.1593], ["H", "2a", 0.0222, 0.4332, 0.9607], ["H", "2a", 0.0013, 0.6953, 0.4054], ["H", "2a", 0.1135, 0.7863, 0.7879], ["H", "2a", 0.1551, 0.0739, 0.8829], ["H", "2a", 0.2469, 0.4109, 0.4641], ["H", "2a", 0.3463, 0.1404, 0.5209], ["H", "2a", 0.415, 0.4542, 0.3434], ["H", "2a", 0.3809, 0.4424, 0.8285], ["H", "2a", 0.4021, 0.5834, 0.5776], ["H", "2a", 0.491, 0.593, 0.2483], ["H", "2a", 0.5094, 0.1775, 0.2953], ["O", "2a", 0.0566, 0.0679, 0.4508], ["O", "2a", 0.182, 0.4258, 0.7089], ["O", "2a", 0.3273, 0.834, 0.3958], ["Cl", "2a", 0.4047, 0.2105, 0.0473]], "relaxed_in": "r²SCAN+rVV10", "starting_structure": "a measured one from the Crystallography Open Database"}, "values": {"filled_shells": {"C 2p": {"electrons_per_atom": 2.7, "centre_eV": -5.12, "lower_mark_eV": -9.6, "upper_mark_eV": -1.3}, "H 1s": {"electrons_per_atom": 0.7, "centre_eV": -5.75, "lower_mark_eV": -10.2, "upper_mark_eV": -2.6}, "O 2p": {"electrons_per_atom": 4.5, "centre_eV": -3.99, "lower_mark_eV": -8.4, "upper_mark_eV": -0.7}, "Cl 3p": {"electrons_per_atom": 5.1, "centre_eV": -3.27, "lower_mark_eV": -6.6, "upper_mark_eV": -1.6}}, "shares_within_0.3_eV_of_the_valence_band_top_percent": {"C 2p": 47, "O 2p": 41, "Cl 3p": 5, "H 1s": 4, "the rest": 3}, "shares_within_0.3_eV_of_the_conduction_band_bottom_percent": {"C 2p": 77, "O 2p": 17, "Cl 3p": 2, "H 1s": 2, "the rest": 3}, "shares_of_the_highest_filled_state_percent": {"C 2p": 44, "O 2p": 42, "Cl 3p": 6, "H 1s": 5, "the rest": 3}, "shares_of_the_lowest_empty_state_percent": {"C 2p": 79, "O 2p": 15, "H 1s": 2, "Cl 3p": 1, "the rest": 3}}, "ground_state": {"method": "r²SCAN+rVV10", "program": "our DFT code", "energy_above_hull_meV_per_atom": 268, "magnetic_order": "none"}, "notes_on_the_results": {"notes": ["What a shell has below the lowest energy that is counted, as in the 2s bands of N, O and F, is left out, so its count can be short. That limit may run through a band here, so the marks and centres of H 1s may depend on it."]}, "run_times": {"this_property": ["Our DFT code, r²SCAN+rVV10 single point with density of states (56 atoms, 75 k-points, 440-point k-mesh for the density of states): 3.0 min on 16 vCPUs (AMD EPYC)."]}}